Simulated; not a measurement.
{"series": "the step X–H + H₂O → X–OH + H₂ (X is the site's own atom), at the dangling bonds in a stack of nitrided SiO₂ on 4H-SiC(11-20)", "what_changes": "the site", "about": "These values are gathered from the members' own records, and the series may have further members that aren't given here. A pair of members is compared in the methods that have both. The methods disagree on it if two put it in opposite orders, each by more than any stated margin, and it's otherwise too close to tell if one is within that margin. Signs are counted likewise. A percentage is null where the mean size is within the margin. Agreement between methods doesn't show that they're right.", "quantities": [{"quantity": "the barrier from the start, in eV", "methods_and_checks": ["Plane-wave PAW DFT, with waves that fade out about a cutoff of 510 eV and end at 561, the one k-point (¼, ¼, ¼) and 0.01 eV of Gaussian smearing. A learned potential proposed each route, and r²SCAN and HSE06 each relaxed its ends and its elastic band, unless a member's note says otherwise. The other hybrids are single points on HSE06's path, and the other functionals on r²SCAN's. Each member has its own lowest route, so the partner atoms can differ, as well as what the series changes. A route has a start and an end. Each is this route's own local minimum, with the reactants or the products side by side, and their lowest form can lie well under it. Against 10 measured activation energies of H₂'s reaction with dangling bonds and of the H's loss, with zero-point terms, HSE06 was 0.35 eV off on average (16% of their size). That missed our marks, but beat predicting no change between like cases. The others' mean misses were: HISS 0.36 eV (17%), r²SCAN 0.39 eV (18%). At the Si and Ge of a channel, its barriers counted from H₂ in the gas were on average 0.33 eV too low (21%), and its energies to free an H atom 0.48 eV too high (18%). Some of the measured barriers count from H₂ dissolved in the oxide, which could move that first error by 0.1 eV (6%) either way. Those are all in Si, SiGe, SiC or SiO₂, and no other material's, passivant's or step's energy was checked."], "members": [{"member": "a dangling bond on Si, backed by two C and one N, at H162, 0.6 Å into the 4H-SiC from interface 1, 4H-SiC(11-20) under nitrided SiO₂", "HSE06": 1.1, "HISS": 1.28, "r²SCAN": 1.07, "r²SCAN+rVV10": 1.04, "RPBE": 0.92}, {"member": "a dangling bond on Si, backed by two C and one N, at H164, 0.6 Å into the 4H-SiC from interface 2, 4H-SiC(11-20) under nitrided SiO₂", "note": "In HSE06 and r²SCAN the program warned that an end may lie above its minimum, which would make the barrier from it too low.", "HSE06": 0.56, "HISS": 0.73, "r²SCAN": 0.51, "r²SCAN+rVV10": 0.5, "RPBE": 0.38}], "agreement": {"margin": 0.05, "all methods": {"on_each_member's_sign": {"agree": 2, "disagree": 0}, "on_each_pair's_order": {"agree": 1, "disagree": 0}}, "HISS against HSE06": {"on_each_member's_sign": {"agree": 2, "disagree": 0}, "on_each_pair's_order": {"agree": 1, "disagree": 0}, "mean_difference": 0.175, "mean_absolute_difference_as_percent_of_the_mean_size": 21.1, "mean_absolute_difference_in_changes_between_members_as_percent_of_their_mean_size": 1.9}, "r²SCAN against HSE06": {"on_each_member's_sign": {"agree": 2, "disagree": 0}, "on_each_pair's_order": {"agree": 1, "disagree": 0}, "mean_difference": -0.04, "mean_absolute_difference_as_percent_of_the_mean_size": 4.8, "mean_absolute_difference_in_changes_between_members_as_percent_of_their_mean_size": 3.7}, "r²SCAN+rVV10 against HSE06": {"on_each_member's_sign": {"agree": 2, "disagree": 0}, "on_each_pair's_order": {"agree": 1, "disagree": 0}, "mean_difference": -0.06, "mean_absolute_difference_as_percent_of_the_mean_size": 7.2, "mean_absolute_difference_in_changes_between_members_as_percent_of_their_mean_size": 0.0}, "RPBE against HSE06": {"on_each_member's_sign": {"agree": 2, "disagree": 0}, "on_each_pair's_order": {"agree": 1, "disagree": 0}, "mean_difference": -0.18, "mean_absolute_difference_as_percent_of_the_mean_size": 21.7, "mean_absolute_difference_in_changes_between_members_as_percent_of_their_mean_size": 0.0}}}, {"quantity": "the reverse barrier, in eV", "methods_and_checks": ["Plane-wave PAW DFT, with waves that fade out about a cutoff of 510 eV and end at 561, the one k-point (¼, ¼, ¼) and 0.01 eV of Gaussian smearing. A learned potential proposed each route, and r²SCAN and HSE06 each relaxed its ends and its elastic band, unless a member's note says otherwise. The other hybrids are single points on HSE06's path, and the other functionals on r²SCAN's. Each member has its own lowest route, so the partner atoms can differ, as well as what the series changes. A route has a start and an end. Each is this route's own local minimum, with the reactants or the products side by side, and their lowest form can lie well under it. Against 10 measured activation energies of H₂'s reaction with dangling bonds and of the H's loss, with zero-point terms, HSE06 was 0.35 eV off on average (16% of their size). That missed our marks, but beat predicting no change between like cases. The others' mean misses were: HISS 0.36 eV (17%), r²SCAN 0.39 eV (18%). At the Si and Ge of a channel, its barriers counted from H₂ in the gas were on average 0.33 eV too low (21%), and its energies to free an H atom 0.48 eV too high (18%). Some of the measured barriers count from H₂ dissolved in the oxide, which could move that first error by 0.1 eV (6%) either way. Those are all in Si, SiGe, SiC or SiO₂, and no other material's, passivant's or step's energy was checked."], "members": [{"member": "a dangling bond on Si, backed by two C and one N, at H162, 0.6 Å into the 4H-SiC from interface 1, 4H-SiC(11-20) under nitrided SiO₂", "HSE06": 1.45, "HISS": 1.63, "r²SCAN": 1.5, "r²SCAN+rVV10": 1.49, "RPBE": 1.38}, {"member": "a dangling bond on Si, backed by two C and one N, at H164, 0.6 Å into the 4H-SiC from interface 2, 4H-SiC(11-20) under nitrided SiO₂", "note": "In HSE06 and r²SCAN the program warned that an end may lie above its minimum, which would make the barrier from it too low.", "HSE06": 2.47, "HISS": 2.63, "r²SCAN": 2.52, "r²SCAN+rVV10": 2.5, "RPBE": 2.46}], "agreement": {"margin": 0.05, "all methods": {"on_each_member's_sign": {"agree": 2, "disagree": 0}, "on_each_pair's_order": {"agree": 1, "disagree": 0}}, "HISS against HSE06": {"on_each_member's_sign": {"agree": 2, "disagree": 0}, "on_each_pair's_order": {"agree": 1, "disagree": 0}, "mean_difference": 0.17, "mean_absolute_difference_as_percent_of_the_mean_size": 8.7, "mean_absolute_difference_in_changes_between_members_as_percent_of_their_mean_size": 2.0}, "r²SCAN against HSE06": {"on_each_member's_sign": {"agree": 2, "disagree": 0}, "on_each_pair's_order": {"agree": 1, "disagree": 0}, "mean_difference": 0.05, "mean_absolute_difference_as_percent_of_the_mean_size": 2.6, "mean_absolute_difference_in_changes_between_members_as_percent_of_their_mean_size": 0.0}, "r²SCAN+rVV10 against HSE06": {"on_each_member's_sign": {"agree": 2, "disagree": 0}, "on_each_pair's_order": {"agree": 1, "disagree": 0}, "mean_difference": 0.035, "mean_absolute_difference_as_percent_of_the_mean_size": 1.8, "mean_absolute_difference_in_changes_between_members_as_percent_of_their_mean_size": 1.0}, "RPBE against HSE06": {"on_each_member's_sign": {"agree": 2, "disagree": 0}, "on_each_pair's_order": {"agree": 1, "disagree": 0}, "mean_difference": -0.04, "mean_absolute_difference_as_percent_of_the_mean_size": 2.0, "mean_absolute_difference_in_changes_between_members_as_percent_of_their_mean_size": 5.9}}}, {"quantity": "the reaction energy, in eV", "methods_and_checks": ["Plane-wave PAW DFT, with waves that fade out about a cutoff of 510 eV and end at 561, the one k-point (¼, ¼, ¼) and 0.01 eV of Gaussian smearing. A learned potential proposed each route, and r²SCAN and HSE06 each relaxed its ends and its elastic band, unless a member's note says otherwise. The other hybrids are single points on HSE06's path, and the other functionals on r²SCAN's. Each member has its own lowest route, so the partner atoms can differ, as well as what the series changes. A route has a start and an end. Each is this route's own local minimum, with the reactants or the products side by side, and their lowest form can lie well under it. Against 10 measured activation energies of H₂'s reaction with dangling bonds and of the H's loss, with zero-point terms, HSE06 was 0.35 eV off on average (16% of their size). That missed our marks, but beat predicting no change between like cases. The others' mean misses were: HISS 0.36 eV (17%), r²SCAN 0.39 eV (18%). At the Si and Ge of a channel, its barriers counted from H₂ in the gas were on average 0.33 eV too low (21%), and its energies to free an H atom 0.48 eV too high (18%). Some of the measured barriers count from H₂ dissolved in the oxide, which could move that first error by 0.1 eV (6%) either way. Those are all in Si, SiGe, SiC or SiO₂, and no other material's, passivant's or step's energy was checked."], "members": [{"member": "a dangling bond on Si, backed by two C and one N, at H162, 0.6 Å into the 4H-SiC from interface 1, 4H-SiC(11-20) under nitrided SiO₂", "HSE06": -0.35, "HISS": -0.35, "r²SCAN": -0.43, "r²SCAN+rVV10": -0.45, "RPBE": -0.46}, {"member": "a dangling bond on Si, backed by two C and one N, at H164, 0.6 Å into the 4H-SiC from interface 2, 4H-SiC(11-20) under nitrided SiO₂", "note": "In HSE06 and r²SCAN the program warned that an end may lie above its minimum, which would make the barrier from it too low.", "HSE06": -1.91, "HISS": -1.9, "r²SCAN": -2.01, "r²SCAN+rVV10": -2.01, "RPBE": -2.08}], "agreement": {"margin": 0.05, "all methods": {"on_each_member's_sign": {"agree": 2, "disagree": 0}, "on_each_pair's_order": {"agree": 1, "disagree": 0}}, "HISS against HSE06": {"on_each_member's_sign": {"agree": 2, "disagree": 0}, "on_each_pair's_order": {"agree": 1, "disagree": 0}, "mean_difference": 0.005, "mean_absolute_difference_as_percent_of_the_mean_size": 0.4, "mean_absolute_difference_in_changes_between_members_as_percent_of_their_mean_size": 0.6}, "r²SCAN against HSE06": {"on_each_member's_sign": {"agree": 2, "disagree": 0}, "on_each_pair's_order": {"agree": 1, "disagree": 0}, "mean_difference": -0.09, "mean_absolute_difference_as_percent_of_the_mean_size": 8.0, "mean_absolute_difference_in_changes_between_members_as_percent_of_their_mean_size": 1.3}, "r²SCAN+rVV10 against HSE06": {"on_each_member's_sign": {"agree": 2, "disagree": 0}, "on_each_pair's_order": {"agree": 1, "disagree": 0}, "mean_difference": -0.1, "mean_absolute_difference_as_percent_of_the_mean_size": 8.8, "mean_absolute_difference_in_changes_between_members_as_percent_of_their_mean_size": 0.0}, "RPBE against HSE06": {"on_each_member's_sign": {"agree": 2, "disagree": 0}, "on_each_pair's_order": {"agree": 1, "disagree": 0}, "mean_difference": -0.14, "mean_absolute_difference_as_percent_of_the_mean_size": 12.4, "mean_absolute_difference_in_changes_between_members_as_percent_of_their_mean_size": 3.8}}}, {"quantity": "the top's height over the separated reactants, with the site neutral, any molecule in the gas and any carrier at the band edge of 4H-SiC, in eV", "methods_and_checks": ["Plane-wave PAW DFT, with waves that fade out about a cutoff of 510 eV and end at 561, the one k-point (¼, ¼, ¼) and 0.01 eV of Gaussian smearing. A learned potential proposed each route, and r²SCAN and HSE06 each relaxed its ends and its elastic band, unless a member's note says otherwise. The other hybrids are single points on HSE06's path, and the other functionals on r²SCAN's. Each member has its own lowest route, so the partner atoms can differ, as well as what the series changes. A route has a start and an end. Each is this route's own local minimum, with the reactants or the products side by side, and their lowest form can lie well under it. Against 10 measured activation energies of H₂'s reaction with dangling bonds and of the H's loss, with zero-point terms, HSE06 was 0.35 eV off on average (16% of their size). That missed our marks, but beat predicting no change between like cases. The others' mean misses were: HISS 0.36 eV (17%), r²SCAN 0.39 eV (18%). At the Si and Ge of a channel, its barriers counted from H₂ in the gas were on average 0.33 eV too low (21%), and its energies to free an H atom 0.48 eV too high (18%). Some of the measured barriers count from H₂ dissolved in the oxide, which could move that first error by 0.1 eV (6%) either way. Those are all in Si, SiGe, SiC or SiO₂, and no other material's, passivant's or step's energy was checked."], "members": [{"member": "a dangling bond on Si, backed by two C and one N, at H162, 0.6 Å into the 4H-SiC from interface 1, 4H-SiC(11-20) under nitrided SiO₂", "HSE06": 1.65, "HISS": 1.71, "r²SCAN": 1.4, "r²SCAN+rVV10": 1.16, "RPBE": 2.08}, {"member": "a dangling bond on Si, backed by two C and one N, at H164, 0.6 Å into the 4H-SiC from interface 2, 4H-SiC(11-20) under nitrided SiO₂", "note": "In HSE06 and r²SCAN the program warned that an end may lie above its minimum, which would make the barrier from it too low.", "HSE06": 1.94, "HISS": 1.99, "r²SCAN": 1.67, "r²SCAN+rVV10": 1.43, "RPBE": 2.4}], "agreement": {"margin": 0.05, "all methods": {"on_each_member's_sign": {"agree": 2, "disagree": 0}, "on_each_pair's_order": {"agree": 1, "disagree": 0}}, "HISS against HSE06": {"on_each_member's_sign": {"agree": 2, "disagree": 0}, "on_each_pair's_order": {"agree": 1, "disagree": 0}, "mean_difference": 0.055, "mean_absolute_difference_as_percent_of_the_mean_size": 3.1, "mean_absolute_difference_in_changes_between_members_as_percent_of_their_mean_size": 3.4}, "r²SCAN against HSE06": {"on_each_member's_sign": {"agree": 2, "disagree": 0}, "on_each_pair's_order": {"agree": 1, "disagree": 0}, "mean_difference": -0.26, "mean_absolute_difference_as_percent_of_the_mean_size": 14.5, "mean_absolute_difference_in_changes_between_members_as_percent_of_their_mean_size": 6.9}, "r²SCAN+rVV10 against HSE06": {"on_each_member's_sign": {"agree": 2, "disagree": 0}, "on_each_pair's_order": {"agree": 1, "disagree": 0}, "mean_difference": -0.5, "mean_absolute_difference_as_percent_of_the_mean_size": 27.9, "mean_absolute_difference_in_changes_between_members_as_percent_of_their_mean_size": 6.9}, "RPBE against HSE06": {"on_each_member's_sign": {"agree": 2, "disagree": 0}, "on_each_pair's_order": {"agree": 1, "disagree": 0}, "mean_difference": 0.445, "mean_absolute_difference_as_percent_of_the_mean_size": 24.8, "mean_absolute_difference_in_changes_between_members_as_percent_of_their_mean_size": 10.3}}}]}